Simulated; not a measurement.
{"step": "HCl* + O* → OH* + Cl*", "face": "PtSi(011)", "about": "Part of a network of reactions for the thermal atomic layer deposition of PtSi on itself. The slab was cut from the crystal at rev-vdW-DF2's lattice (a = 5.657, b = 3.626, c = 5.967 Å), and is 8.2 Å thick, with its lowest 50% of atoms held and Si outermost. In rev-vdW-DF2 it had the lowest surface energy of 37 endings of 9 low-index faces that aren't polar, each in its smallest cell, at chemical potentials midway between those of the film's equilibria with its two neighbouring solids. In rev-vdW-DF2's tests of this slab with Cl, CO and an adatom, a finer k-mesh than the energies' moved an energy of adsorption by up to 0.02 eV (1.4%), and more held layers by 0.11 eV (9.7%), where the percentages are of those energies' mean size.", "method": "Plane-wave PAW DFT in our DFT code. rev-vdW-DF2 made the structures and vibrations, from starts that learned potentials proposed, and r²SCAN+rVV10, optB88-vdW and RPBE are single points on those structures. optB88-vdW is close kin to rev-vdW-DF2, so their agreement shows little, and RPBE has no dispersion, so it binds large fragments too weakly. A star marks what is adsorbed. Each fragment is alone in its cell on a clean face, where a film that grows is crowded and rough. Energies are electronic, with no zero-point energy unless they say so. The slab is Pt48Si48, with its lowest 48 atoms held, in a cell of 1.58 nm² by 25 Å, with a dipole correction. Its k-mesh is 2×2 shifted for structures and 2×2 shifted for energies, which are extrapolated from a Gaussian smearing of 0.2 eV. Each energy had a search for lower electronic states. rev-vdW-DF2's also tested for a magnet, and the other methods have spin only where it found one. Wavenumbers are with the slab held still, so by the reduced mass the stretch of a bond to one of its atoms is too low, by up to about half where that atom is much the lighter. Reactants and products are each at their lowest found, and apart, from runs that aren't among those timed here. Atoms count as bonded within 1.22 times the sum of their covalent radii plus 0.1 Å, and hollows of different stacking aren't told apart.", "search": "The learned potential PET-MAD began 18 scans and 40 guesses with the bonds half made, and refined the lowest, which it also tried at 24 other places. Another learned potential climbed from 32 copies of the lowest tops. DFT tried 2 of the lowest paths, and a lower one may exist. Moves between sites and conformers are taken to be faster than the step. One calculator jumped between all these structures, which is the likely cause of any warning on its trajectory's energy.", "known_errors": ["Against 15 barriers of small molecules on Ru, Rh, Ir and NiAl, derived from measurements (three are those of functionals that match molecular beams, one of them RPBE), the mean absolute error was 0.41 eV (46% of the mean size) in rev-vdW-DF2, 0.50 (55%) in r²SCAN+rVV10, 0.35 (39%) in optB88-vdW and 0.16 (18%) in RPBE. On average rev-vdW-DF2 put the 7 from the gas 0.56 eV (77%) too low, the 5 splittings on the surface 0.29 eV (31%) too low and the 3 recombinations 0.28 eV (22%) too high. In rev-vdW-DF2, 29 differences between them of over 0.2 eV (0.87 on average) were 58% off, and 86% had the right sign. So rev-vdW-DF2 missed our pass mark (0.2 eV and 25%, with differences under 50% off and 85% right in sign). RPBE met it. Trends between faces are barely tested. No measured case had a halogen, a precursor or a large ligand, or was on Mo or a silicide.", "A random 162 steps were searched again on PET-MAD alone, about three times as hard and from another seed. In rev-vdW-DF2 its top was over 0.1 eV lower (about 14% of a typical barrier) in 24, and that much higher in 11. Only 10 of the lower ones were converged saddles that lead to the products, and those were at most 0.5 eV lower.", "As a test of the program alone, VASP made r²SCAN+rVV10 single points on the same structures for 1099 steps of smaller fragments without spin. Its barriers differed from our DFT code's by a mean 0.004 eV (0.6% of their mean size), and by at most 0.03."], "outcome": "The top is a saddle that was converged on DFT's forces, with a negative curvature along its mode. DFT relaxations from its two sides gave the structures before and after it. Those could stop at 0.05 eV/Å, so either may be a shelf and no true minimum.", "top_above_the_reactants_eV": {"rev-vdW-DF2": 0.32, "r²SCAN+rVV10": 0.33, "optB88-vdW": 0.37, "RPBE": 0.37, "range": "0.05 eV, 14% of their mean size (0.05 eV without RPBE)"}, "reaction_energy_eV": {"rev-vdW-DF2": -2.36, "r²SCAN+rVV10": -2.66, "optB88-vdW": -2.26, "RPBE": -2.41, "range": "0.40 eV, 17% of their mean size (0.40 eV without RPBE)", "signs": "agree"}, "rates": {"about": "By transition-state theory, at kT/h over the highest in free energy of the top and the two sides, with no tunnelling, diffusion or count of equivalent paths. Where two fragments meet, a constant is per site, and is to be multiplied by both coverages. The adsorbate's atoms vibrate harmonically on a rigid slab, with imaginary modes and those under 50 cm⁻¹ raised to that, which understates the entropy of what is loosely bound.", "°C": [200, 300, 400], "forward": {"rev-vdW-DF2_zero_point_change_to_the_top_eV": -0.04, "rev-vdW-DF2_prefactor_over_the_top_at_300_°C_per_s": "7.2e+11", "log10_rate_constant_per_s": {"rev-vdW-DF2": [8.9, 9.4, 9.7], "r²SCAN+rVV10": [8.7, 9.3, 9.6], "optB88-vdW": [8.3, 8.9, 9.3], "RPBE": [8.4, 9.0, 9.4], "range": [0.6, 0.5, 0.4], "range_without_RPBE": [0.6, 0.5, 0.4]}}, "backward": {"rev-vdW-DF2_zero_point_change_to_the_top_eV": -0.13, "rev-vdW-DF2_prefactor_over_the_top_at_300_°C_per_s": "2.3e+12", "log10_rate_constant_per_s": {"rev-vdW-DF2": [-14.7, -10.0, -6.7], "r²SCAN+rVV10": [-18.1, -12.8, -9.0], "optB88-vdW": [-14.2, -9.6, -6.3], "RPBE": [-15.7, -10.8, -7.4], "range": [3.9, 3.2, 2.7], "range_without_RPBE": [3.9, 3.2, 2.7]}}}, "in_rev-vdW-DF2": {"apart": {"HCl*": "no bond to the slab", "O*": "O to 2 Si", "Cl*": "Cl to 1 Si", "OH*": "O to 1 Si"}, "along_the_path": {"before": {"eV_against_the_top_on_the_structures_mesh": -0.33, "parting_Cl1–H2_Å": 1.31, "forming_H2–O3_Å": 1.88, "bonded": "O to 2 Si"}, "top": {"eV_against_the_top_on_the_structures_mesh": 0.0, "parting_Cl1–H2_Å": 1.51, "forming_H2–O3_Å": 1.29, "bonded": "Cl to 1 Si; O to 2 Si"}, "after": {"eV_against_the_top_on_the_structures_mesh": -2.7, "parting_Cl1–H2_Å": 4.65, "forming_H2–O3_Å": 0.97, "bonded": "Cl to 1 Si; O to 1 Si"}}, "at_the_top": {"bonds_to_the_slab_Å": {"Cl1–Si(s)": [2.69], "O3–Si(s)": [1.69, 1.9]}, "own_bonds_Å": {"Cl1–H2": 1.51}, "bader_charge_e": -1.53, "bader_charges_e": {"Cl1": -0.51, "H2": 0.49, "O3": -1.51}, "work_function_eV": {"clean": 5.07, "with_it": 5.31}, "largest_move_of_a_slab_atom_Å": 1.47, "wavenumbers_cm-1": "739i 41 66 178 341 416 707 902 1284", "structure_Å": "Cl1 0.00 0.00 2.75; H2 -0.61 1.26 2.20; O3 -1.50 1.79 1.43; Si(s) -1.92 0.03 0.87; Si(s) -1.16 2.33 -0.14"}}, "notes_on_the_results": {"doubts": ["O* moves an atom of the slab by 1.6 Å, so it doesn't simply lie on the face as that was cut.", "The top moves an atom of the slab by 1.47 Å, so it doesn't simply lie on the face as that was cut."]}, "run_times": ["a search for a fragment's poses with the learned potential PET-MAD (98 atoms): 161 s on 16 vCPUs (AMD EPYC).", "a search for a step's saddles with the learned potential PET-MAD (99 atoms): 1,105 s on 16 vCPUs (AMD EPYC).", "rev-vdW-DF2 search for a saddle and its ends in our DFT code, with the learned potential PET-MAD choosing the steps, 2 runs (99 atoms): 736 to 1,431 s each on 16 vCPUs (AMD EPYC).", "rev-vdW-DF2 relaxation of a slab in our DFT code (96 atoms): 43 s on 16 vCPUs (AMD EPYC).", "rev-vdW-DF2 single point on a slab in our DFT code, with a search for lower electronic states, 3 runs (96 to 99 atoms): 25 to 295 s each on 16 vCPUs (AMD EPYC).", "r²SCAN+rVV10 single point on a slab in our DFT code, with a search for lower electronic states, 2 runs (96 to 99 atoms): 137 to 161 s each on 16 vCPUs (AMD EPYC).", "optB88-vdW single point on a slab in our DFT code, with a search for lower electronic states, 2 runs (96 to 99 atoms): 42 to 127 s each on 16 vCPUs (AMD EPYC, Intel Xeon).", "RPBE single point on a slab in our DFT code, with a search for lower electronic states, 2 runs (96 to 99 atoms): 25 to 97 s each on 16 vCPUs (AMD EPYC, Intel Xeon).", "searches for saddles and their ends with a learned potential, and not DFT (99 atoms): 45 s on one shared H100.", "rev-vdW-DF2 relaxation of a held top in our DFT code, with the learned potential PET-MAD choosing the steps (99 atoms): 373 s on 16 vCPUs (Intel Xeon).", "rev-vdW-DF2 force constants of an adsorbate by finite differences in our DFT code (99 atoms): 570 s on 16 vCPUs (Intel Xeon)."]}